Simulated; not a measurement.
{"formula": "Fr2AgAmCl6", "space_group": "Fm-3m", "property": "relaxed structure and formation energy", "method": {"name": "r²SCAN+rVV10", "program": "dft", "known_error": "On compounds of Pa to Cm in our tests, with or without rVV10, it missed over 50 measured formation enthalpies by 0.07 to 0.08 eV per atom and 147 volumes by 2.2% on average."}, "notes": ["DFT took every step of the relaxation. No distortion of lower symmetry was looked for, except any that an order of spins or orbitals brings, so the crystal may be unstable against one.", "The values with spin–orbit coupling rest on a further run, with no atom moved and the spins started along c. All the others leave it out. With Pa to Cm we haven't tested the coupling's effect on the formation energy against measurement, and it can differ much between functionals and between programs.", "The hull is built from a list of measured and predicted phases of these elements, in the same method. Most of those were relaxed by a learned potential and then loosely by DFT, which in a few left the potential's cell as it was.", "The density takes Am's mass number as 243.", "Our list of phases has no other structure of this formula, so none was compared.", "Nearly all the compounds of Am and Fr from which the hull is built are copies of like elements' compounds, so a missing competing phase is likelier than usual.", "A partly filled 5f shell has several states in r²SCAN, and a calculation can end in one that is up to 0.1 eV per atom above the lowest, with another gap and another ranking of the magnetic orders. In our tests against measurement, r²SCAN bound trivalent americium too weakly, by about 0.8 eV for each Am atom, and tetravalent by 0.4. So it can make americium divalent where it really isn't.", "The moments on americium are the spins alone, without the orbital moment. In trivalent americium, the usual kind, the orbital moment cancels the spin, so americium may really have no moment.", "Francium and americium have no stable isotopes, so this crystal is radioactive.", "r²SCAN+rVV10 can choose the wrong magnetic order, or give one to a crystal that really has none."], "caution": "Some of these results are doubtful; see the notes after them.", "structure": {"cell": {"a": 10.781}, "sites": [["Fr", "8c", 0.25, 0.25, 0.25], ["Ag", "4a", 0, 0, 0], ["Am", "4b", 0.5, 0.5, 0.5], ["Cl", "24e", 0.2501, 0, 0]], "relaxed_in": "r²SCAN+rVV10", "before_relaxation": {"source": "a guess, made by putting other elements into another crystal's structure, with its cell estimated from like compounds, by learned potentials and a fit to DFT's volumes", "space_group": "Fm-3m", "cell": {"a": 10.933}, "sites": [["Fr", "8c", 0.25, 0.25, 0.25], ["Ag", "4a", 0, 0, 0], ["Am", "4b", 0.5, 0.5, 0.5], ["Cl", "24e", 0.2532, 0, 0]]}}, "values": {"formation_energy_eV_per_atom": -2.063, "energy_above_hull_meV_per_atom": 0, "band_gap_eV": 0.41, "gap_is_direct": false, "least_direct_gap_eV": 0.42, "density_g_per_cm3": 5.35, "volume_Å3_per_atom": 31.32, "magnetic_order": "antiferromagnetic", "kind_of_order_is_decided_in_this_method": false, "net_moment_μB_per_formula_unit": 0.0, "formation_energy_with_spin_orbit_eV_per_atom": -2.074, "band_gap_with_spin_orbit_eV": 0.35, "dimensions_of_bonding": 3, "is_polar": false, "nearest_neighbours_Å": {"Am–Cl": 2.69, "Ag–Cl": 2.7, "Fr–Cl": 3.81}, "neighbours": {"Fr": "12 Cl at 3.81 Å [FrCl₁₂ cuboctahedron]", "Ag": "6 Cl at 2.70 Å [AgCl₆ octahedron]", "Am": "6 Cl at 2.69 Å [AmCl₆ octahedron]", "Cl": "1 Am at 2.69 Å, 1 Ag at 2.70 Å and 4 Fr at 3.81 Å"}, "lowest_mixture_of_other_formulas": [{"formula": "Fr2AmCl5", "space_group": "Pnma", "share_of_atoms": 0.8, "formation_energy_eV_per_atom": -2.39, "structure_is_by_analogy": true}, {"formula": "AgCl", "space_group": "Fm-3m", "share_of_atoms": 0.2, "formation_energy_eV_per_atom": -0.673, "structure_is_from": "the Materials Project"}], "energy_above_that_mixture_meV_per_atom": -17}, "notes_on_the_results": {"notes": ["Through its 6 Cl, Ag shares corners with 6 Am. Through its 6 Cl, Am shares corners with 6 Ag. That count leaves out Fr.", "The formation energy is relative to bcc Fr (a calculated form, as the solid has never been made), fcc Ag, double hcp Am (antiferromagnetic in r²SCAN+rVV10, unlike the real metal) and Cl₂ molecules.", "The relaxed crystal is itself among the listed phases, one built by analogy with a form of Cs₂AgGdCl₆.", "The magnetic order is undecided, since the lowest states are too close to rank with confidence.", "In its magnetic order, a distortion strains the crystal by up to 0.7% and shifts atoms by up to 0.03 Å, which is averaged out in the structure that is given.", "Its gap is called direct or indirect in the zone of the magnetic cell, which is 4 times as large as the crystal's primitive cell and folds its bands. r²SCAN puts the filled 5f levels of americium too high and the empty ones too low, so the real gap may be much wider than r²SCAN's, as it was by 1.5 to 2 eV in our tests of three dioxides.", "Spin–orbit coupling changes the gap by at most a third, and on average narrows the direct gaps by under a third of the least one, so the bands are taken not to be inverted by it. Its band edges weren't searched for again with spin–orbit coupling, so its gap with that may be too wide."]}, "run_times": {"relaxation_and_ground_state": ["r²SCAN+rVV10 single point, 6 runs (10 atoms, spin-polarised): from 32 s to 64 s (both of those: 4×4×4 k-mesh, light settings) on 4 vCPUs (Intel Xeon), summing to 4.3 min.", "r²SCAN+rVV10 single point, 7 runs (spin-polarised): from 19 s (20 atoms, 32 k-points, light settings) to 3.8 min (40 atoms, 36 k-points) on 16 vCPUs, summing to 8.7 min.", "r²SCAN+rVV10 relaxation, 6 runs (spin-polarised): from 47 s (10 atoms, 5×5×5 k-mesh, 2 steps) to 11 min (40 atoms, 36 k-points, 2 steps) on 16 vCPUs (Intel Xeon), summing to 26 min.", "r²SCAN+rVV10 single point with band energies, 3 runs (40 atoms, spin-polarised): from 3.7 min (12 k-points, bands at 11 k-points) to 11 min (36 k-points, bands at 54 k-points) on 16 vCPUs (Intel Xeon), summing to 20 min.", "r²SCAN+rVV10+SOC single point with band energies (40 atoms, 12 k-points, bands at 11 k-points): 75 min on 16 vCPUs (Intel Xeon).", "Together these used 35 vCPU-hours."]}}